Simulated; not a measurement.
{"title": "Selective deposition: binding and first reactions of SiH₃Cl [chlorosilane] on amorphous SiO₂ with 4.1 OH per nm²", "notation": "A star marks what is bound to the surface.", "series": [{"series": "Selective deposition: SiH₃Cl [chlorosilane] on each surface", "what_changes": "the surface"}, {"series": "Selective deposition: each precursor on amorphous SiO₂ with 4.1 OH per nm²", "what_changes": "the precursor"}], "method": {"slab": "The slab was cut from a glass that the learned potential PET-MAD-S 1.6 quenched from the melt, and that r²SCAN+rVV10 relaxed to zero stress. Its lower part is held, and the cut bonds there are capped with H or OH. That potential chose which silanols to condense, and annealed the top, and r²SCAN+rVV10 then chose among several forms. For this record DFT relaxed all but the 34 held atoms of the slab's 101 (Si₂₉H₁₂O₆₀), in a periodic cell of 12.05 by 12.04 Å at 91° (1.45 nm²) that is 27.5 Å high.", "dft": "Plane-wave PAW DFT, with a cutoff of 540 eV (around which the plane waves fade out), the Γ point alone, Gaussian smearing of 0.01 eV and a dipole correction. Each gas is one molecule in a box, at the same cutoff. Structures were converged on r²SCAN+rVV10's own forces, to 0.03 eV/Å unless a doubt says otherwise, by our optimiser, in which a learned potential only chooses the next point. Each energy is then a single point with a search for lower electronic states, magnetic ones included. The values in HSE06-D3(BJ), optB88-vdW, rev-vdW-DF2 and ωB97M-V are such single points on r²SCAN+rVV10's structures, and not those methods' own minima or saddles.", "search_for_poses": "Poses of the whole molecule were proposed by the learned potential PET-MAD-S 1.6.0 and another learned potential, from 208 starts and by brief heating. DFT relaxed 7 of the lowest. The bound state is the lowest that stayed whole, of those and of the reactions' own starts, and a lower one may exist.", "search_for_reactions": "The sorts of reaction were chosen by rule, from the molecule's groups and the face's sites. Each was searched with the potential PET-MAD (PET-MAD-S 1.6, learned from r²SCAN without spin), with D3(BJ) added, from many docked starts at a few sites of each kind and from the lowest poses, by climbing from half-made bonds and by driving them. A second search with a learned potential proposed further paths. DFT followed the likeliest paths of the likeliest sorts, going by their tops and by how firmly their products are held. A product is its own path's, and a lower one may lie at another site. A saddle has a negative curvature in DFT, and was followed down on both sides. No barrier was searched for between the gas, the bound state and a path's own start. A lower path, or another reaction altogether, may exist.", "warnings": "The optimiser's points go through the program's interface for dynamics, which can warn of a trajectory's energy whenever the search jumps to an unrelated structure. A real change of electronic state at a given structure shows against its single point, and is then listed as a doubt.", "states": "All of these are r²SCAN+rVV10's, unless a key names another method. An atom's number is its place in the cell, and a bonded neighbour is any atom within about 1.3 times the sum of the covalent radii, which at a saddle can be a mere contact. Energies count from the surface before the step, with any arriving gas far away. An imaginary wavenumber is from DFT's curvature along a direction that the optimiser's model gave, so its size is a lower limit. A slab's gap and edges are those of the whole thin slab at its k-points, surface states and underside included, so they aren't the material's own. Where a molecule has no bound empty level, its LUMO is a state of its box. The dipole is the whole cell's, and is positive where its positive end is on top. Lists of vibrations hold the other atoms still, and so can give a smaller imaginary one. Positions are those of the molecule and the atoms that hold it, with the vacuum along +z."}, "known_errors": ["This method's transition states missed our check against measurements: r²SCAN+rVV10 put 18 of 19, mostly of small molecules on silicon and metals, lower against the gas than experiments do, and was off by 0.38 eV on average (76% of their mean size, or 3.7 decades in a rate at 250 °C), and rev-vdW-DF2 by 0.30 eV (59%). A second check judged r²SCAN+rVV10's mean errors by pass marks that we fixed beforehand. Its measurements are mostly of small molecules, and its desorptions mostly of weakly bound ones, near 200 K. The 55 free-energy barriers to desorption from metals were 22% off, mostly too high, which passes, but is no better than guessing one value for all (rev-vdW-DF2 was 30% off, mostly too low, and misses). Without Au and Ag r²SCAN+rVV10's error is 32%, which would miss. The 31 on bare oxides and graphite were 18% off, which passes (rev-vdW-DF2 was 29% off, and misses). The 20 prefactors of desorption were 1.5 decades off, mostly too high, which only just passes, but is no better than guessing one value for all. The 16 free-energy barriers to a first reaction on metals were 26% off, mostly too low, which misses (rev-vdW-DF2 was 26% off, mostly too low, and misses). The 14 free-energy barriers to a layer's decomposition on metals were 51% off, mostly too high, which misses, and is no better than guessing one value for all (rev-vdW-DF2 was 50% off, and misses). The worst was four times too high, in a perfect layer that left its fragments no free site, and 3 more layers gave no value. The 10 chances that a precursor reacts at a collision were 4.2 decades off, too high in 8, which misses, and is no better than guessing one value for all (rev-vdW-DF2 was 4.0 decades off, too high in 8, and misses). About half of those references are our estimates from the dose that saturates a face, whereas the calculation is for its best site. The 12 chances that H₂ or CH₄ reacts at a collision with a metal were 1.6 decades off, too high in 12, which passes (rev-vdW-DF2 was 1.0 decades off, too high in 10, and passes). The 43 full layers' densities were 27% off, which misses. On metals the outcome was right for 42 of 43 molecules that react on heating, and 18 of 27 that leave whole, which misses. Another 5 of its slowest cases hadn't ended. No rate was checked for a precursor of Mo, Ru or Hf, on a native oxide, or for any precursor on a layer.", "In r²SCAN+rVV10, 39 bound states moved by 0.02 eV on average (1% of the binding), and by 0.2 eV at most. The tops of 34 fastest reactions moved by 0.11 eV (11% of the barrier): four were lower by 0.1 to 0.5 eV, and three were higher, the worst by 0.8 and 1.2 eV. Once a slower reaction's top fell by 0.5 eV, which made it the fastest. Both searches share their potentials and their rules for sites, so they can miss the same path.", "Outside the rates, energies are electronic ones, extrapolated to no smearing, with no zero-point, thermal or entropy terms and no spin–orbit coupling. They hold for this slab and coverage, and the slab's size wasn't varied for this case.", "The face is one ideal slab, without steps, defects or impurities other than any that its description names, and it carries one such molecule in each cell.", "These are calculated steps on ideal slabs, and no forecast of whether or where a film grows, even where the methods agree. A rule that we built on such steps called 22 of 50 published cases of selective deposition rightly (44%), where always saying “no selectivity” gets 25.", "The SiO₂ slab isn't in its lowest form. The values here count from the slab as it was prepared, unless they say otherwise."], "doubts": ["This is one patch of 1.5 nm² of one glass, whose sites differ from each other and from other patches'. It has strained small rings, and hollows about 5 Å deep."], "binding": {"value": {"quantity": "adsorption energy, which is negative where it binds. With its sign turned it's the barrier to desorption, if none lies in the way of adsorption", "eV": {"r²SCAN+rVV10": -0.55, "HSE06-D3(BJ)": -0.64, "optB88-vdW": -0.67, "rev-vdW-DF2": -0.52, "ωB97M-V": -0.6}, "agreement": "The slab's 5 methods with dispersion agree on the sign, and span 0.15 eV, or 27% of r²SCAN+rVV10's value."}, "relaxed_poses_above_the_lowest_in_r²SCAN+rVV10_eV": "0.00, 0.00, 0.03, 0.03, 0.03, 0.06, 0.15. These are the relaxations' own energies, before any search for a lower magnetic state.", "held_by": "no bond or hydrogen bond, going by distances", "shortest_distances_Å": {"its Si to the face's O": 3.05}, "states": {"the surface alone": {"bonded_neighbours_Å": {"O94": "H95 0.97, Si72 1.60", "H101": "O100 0.96"}, "bader_charges_e": {"O94": -1.48, "H101": 0.62}, "gap_eV": {"r²SCAN+rVV10": 6.22, "HSE06-D3(BJ)": 7.34}, "band_edges_from_the_vacuum_eV": {"r²SCAN+rVV10": {"highest_filled": -8.15, "lowest_empty": -1.93}, "HSE06-D3(BJ)": {"highest_filled": -9.09, "lowest_empty": -1.75}}, "dipole_e_Å": -0.49}, "the free molecule": {"bonded_neighbours_Å": {"Si102": "H103 1.48, H105 1.48, H104 1.48, Cl106 2.05", "Cl106": "Si102 2.05"}, "bader_charges_e": {"Si102": 2.84, "Cl106": -0.79}, "homo_lumo_gap_eV": {"r²SCAN+rVV10": 7.31, "HSE06-D3(BJ)": 7.87}}, "the bound molecule": {"bonded_neighbours_Å": {"O94": "H95 0.97, Si72 1.61", "H101": "O100 0.96", "Si102": "H105 1.47, H104 1.48, H103 1.48, Cl106 2.09", "Cl106": "Si102 2.09"}, "bader_charges_e": {"O94": -1.48, "H101": 0.63, "Si102": 2.83, "Cl106": -0.8, "sum over the atoms from the gas": 0.01}, "gap_eV": {"r²SCAN+rVV10": 6.14, "HSE06-D3(BJ)": 6.97}, "dipole_e_Å": -0.48}}, "vibrations": {"method": "r²SCAN+rVV10, harmonic, with imaginary wavenumbers written as negative", "moving_atoms": "H3ClSi", "zero_point_energy_less_the_reactants_eV": 0.03, "wavenumbers_per_cm": [2280, 2269, 2248, 937, 937, 918, 690, 682, 493, 144, 97, 85, 56, 42, 30]}, "positions_Å": "Si72 8.26 6.42 14.72; O94 7.09 7.33 15.36; H95 7.01 8.27 15.13; O100 -0.91 5.35 15.87; H101 -0.09 4.91 16.13; Si102 4.41 5.90 15.67; H103 4.83 5.58 14.29; H104 4.12 7.34 15.84; H105 5.36 5.39 16.67; Cl106 2.63 4.86 16.01"}, "reactions": [{"sort": "exchange of its Cl with the face's O–H", "equation": "O–H* + SiH₃Cl → O–SiH₃* + HCl", "reacting_bonds": {"where_the_path's_search_began": "at an OH bonded to one Si, with that group's own hydrogen", "bonds_to_form": ["H101–Cl106", "Si102–O100"], "bonds_to_break": ["O100–H101", "Si102–Cl106"]}, "outcome": "One saddle was found on the path.", "clusters": "A value “on a cluster” is the slab's in ωB97M-V, plus the named method's less ωB97M-V's on H7ClOSi2, which is cut from each structure around the reacting atoms, with H on its 3 cut bonds. A gas is its own cluster. Those runs are the DFT code's, all-electron and scalar-relativistic, with the functionals in x2c-TZVPPall with added diffuse functions, and with no counterpoise correction. CCSD(T) is on restricted Hartree–Fock orbitals, with a frozen core and frozen natural orbitals, in x2c-TZVPPall, and MP2 adds the step to x2c-QZVPPall with diffuse functions, without extrapolating. Whatever the cluster leaves out, such as most of a molecule's binding by dispersion, stays the hybrid's. As a test of the cut, the change from r²SCAN+rVV10 to ωB97M-V in the barrier differs by 0.01 eV between cluster and slab, or 1% of that value.", "reference": "Its energies count from another form of the surface, 0.02 eV below the prepared one in r²SCAN+rVV10, unlike the binding's. A barrier from the bound molecule, and the rates, take each state from its own form of the surface, and the plain difference of the two states' energies is 0.02 eV smaller.", "values": [{"quantity": "barrier, from the bound molecule to the highest saddle", "eV": {"r²SCAN+rVV10": 0.95, "HSE06-D3(BJ)": 1.09, "optB88-vdW": 1.08, "rev-vdW-DF2": 1.01, "ωB97M-V": 1.04}, "agreement": "The slab's 5 methods with dispersion span 0.14 eV, or 15% of r²SCAN+rVV10's value."}, {"quantity": "energy of the highest saddle, from the reactants apart", "eV": {"r²SCAN+rVV10": 0.4, "CCSD(T) on a cluster": 0.53, "HSE06-D3(BJ)": 0.44, "optB88-vdW": 0.41, "rev-vdW-DF2": 0.49, "ωB97M-V": 0.44}, "agreement": "The slab's 5 methods with dispersion agree on the sign, and span 0.09 eV, or 22% of r²SCAN+rVV10's value."}, {"quantity": "reaction energy with all the products on the surface, from the reactants apart", "eV": {"r²SCAN+rVV10": -0.53, "CCSD(T) on a cluster": -0.52, "HSE06-D3(BJ)": -0.51, "optB88-vdW": -0.56, "rev-vdW-DF2": -0.44, "ωB97M-V": -0.49}, "agreement": "The slab's 5 methods with dispersion agree on the sign, and span 0.12 eV, or 23% of r²SCAN+rVV10's value."}, {"quantity": "reaction energy with the by-product in the gas, from the reactants apart", "eV": {"r²SCAN+rVV10": -0.09, "CCSD(T) on a cluster": -0.19, "HSE06-D3(BJ)": -0.1, "optB88-vdW": -0.13, "rev-vdW-DF2": -0.05, "ωB97M-V": -0.13}, "agreement": "The slab's 5 methods with dispersion agree on the sign, and span 0.08 eV, about a value near zero."}, {"quantity": "desorption energy of the by-product, which includes the surface's relaxation afterwards, with no barrier searched for", "eV": {"r²SCAN+rVV10": 0.43, "CCSD(T) on a cluster": 0.34, "HSE06-D3(BJ)": 0.42, "optB88-vdW": 0.43, "rev-vdW-DF2": 0.39, "ωB97M-V": 0.35}, "agreement": "The slab's 5 methods with dispersion agree on the sign, and span 0.08 eV, or 19% of r²SCAN+rVV10's value."}], "states": [{"state": "the path's start", "is": "a minimum", "energy_eV": -0.34, "lengths_Å": {"H101–Cl106": 2.91, "Si102–O100": 3.22, "O100–H101": 0.97, "Si102–Cl106": 2.09}, "bonded_neighbours_Å": {"O100": "H101 0.97, Si79 1.62", "H101": "O100 0.97", "Si102": "H103 1.47, H104 1.47, H105 1.48, Cl106 2.09", "Cl106": "Si102 2.09"}, "bader_charges_e": {"O100": -1.47, "H101": 0.63, "Si102": 2.83, "Cl106": -0.79, "sum over the atoms from the gas": 0.02}, "gap_eV": {"r²SCAN+rVV10": 6.24, "HSE06-D3(BJ)": 7.37}, "dipole_e_Å": -0.17}, {"state": "the saddle", "is": "a saddle", "energy_eV": 0.4, "lengths_Å": {"H101–Cl106": 2.31, "Si102–O100": 1.98, "O100–H101": 0.97, "Si102–Cl106": 2.35}, "angles_deg": {"O100–H101–Cl106": 108, "Si102–Cl106–H101": 64, "H101–O100–Si102": 109, "Cl106–Si102–O100": 79}, "imaginary_wavenumber_per_cm": 109, "bonded_neighbours_Å": {"O100": "H101 0.97, Si79 1.68, Si102 1.98", "H101": "O100 0.97", "Si102": "H103 1.47, H105 1.48, H104 1.49, O100 1.98, Cl106 2.35", "Cl106": "Si102 2.35"}, "bader_charges_e": {"O100": -1.5, "H101": 0.65, "Si102": 2.87, "Cl106": -0.76}, "gap_eV": {"r²SCAN+rVV10": 5.32, "HSE06-D3(BJ)": 6.12}, "dipole_e_Å": -0.8}, {"state": "the path's end", "is": "a minimum", "energy_eV": -0.53, "lengths_Å": {"H101–Cl106": 1.33, "Si102–O100": 1.65, "O100–H101": 2.54, "Si102–Cl106": 3.48}, "bonded_neighbours_Å": {"O100": "Si79 1.61, Si102 1.65", "H101": "Cl106 1.33", "Si102": "H105 1.48, H103 1.48, H104 1.48, O100 1.65", "Cl106": "H101 1.33"}, "bader_charges_e": {"O100": -1.69, "H101": 0.42, "Si102": 2.95, "Cl106": -0.44}, "gap_eV": {"r²SCAN+rVV10": 6.3, "HSE06-D3(BJ)": 7.27}, "dipole_e_Å": -0.53}, {"state": "the surface after the step", "is": "a minimum", "lengths_Å": {"Si102–O100": 1.63}, "bonded_neighbours_Å": {"O100": "Si79 1.60, Si102 1.63", "Si102": "H105 1.48, H104 1.48, H103 1.49, O100 1.63"}, "bader_charges_e": {"O100": -1.69, "Si102": 2.97}, "gap_eV": {"r²SCAN+rVV10": 6.2, "HSE06-D3(BJ)": 7.26}, "band_edges_from_the_vacuum_eV": {"r²SCAN+rVV10": {"highest_filled": -7.81, "lowest_empty": -1.61}, "HSE06-D3(BJ)": {"highest_filled": -8.66, "lowest_empty": -1.4}}, "dipole_e_Å": -0.26}, {"state": "the leaving gas", "is": "a molecule of HCl", "lengths_Å": {"H101–Cl106": 1.28}, "bonded_neighbours_Å": {"H101": "Cl106 1.28", "Cl106": "H101 1.28"}, "bader_charges_e": {"H101": 0.29, "Cl106": -0.29}, "homo_lumo_gap_eV": {"r²SCAN+rVV10": 7.77, "HSE06-D3(BJ)": 8.29}}], "vibrations_at_its_top": {"method": "r²SCAN+rVV10, harmonic, with imaginary wavenumbers written as negative", "moving_atoms": "H4ClOSi", "zero_point_energy_less_the_reactants_eV": 0.05, "wavenumbers_per_cm": [3652, 2275, 2221, 2158, 1155, 1026, 986, 921, 832, 712, 643, 491, 381, 331, 267, 171, 137, 117, 90, 71, -86]}, "positions_Å": {"the saddle": "Si79 11.18 6.67 14.83; O100 11.25 5.39 15.91; H101 11.21 4.48 15.58; Si102 10.38 5.46 17.70; H103 11.60 5.40 18.52; H104 10.18 6.89 17.32; H105 9.14 5.20 18.46; Cl106 10.37 3.14 17.27", "the surface after the step": "Si79 11.21 6.57 14.84; O100 11.40 5.29 15.79; Si102 10.95 4.45 17.11; H103 10.28 3.18 16.70; H104 12.19 4.07 17.83; H105 10.06 5.21 18.00"}}, {"sort": "exchange of its H with the face's O–H", "equation": "O–H* + SiH₃Cl → O–SiH₂Cl* + H₂", "reacting_bonds": {"where_the_path's_search_began": "at an OH bonded to one Si, whose proton is passed on by an OH bonded to one Si", "bonds_to_form": ["H97–H104", "Si102–O98", "H99–O96"], "bonds_to_break": ["O96–H97", "Si102–H104", "O98–H99"]}, "outcome": "Two saddles were found on the path. The product has a lower form, which a learned potential found and DFT relaxed, and the way to it wasn't calculated.", "clusters": "A value “on a cluster” is the slab's in ωB97M-V, plus the named method's less ωB97M-V's on H11ClO2Si3, which is cut from each structure around the reacting atoms, with H on its 6 cut bonds. A gas is its own cluster. Those runs are the DFT code's, all-electron and scalar-relativistic, with the functionals in x2c-TZVPPall with added diffuse functions, and with no counterpoise correction. CCSD(T) is on restricted Hartree–Fock orbitals, with a frozen core and frozen natural orbitals, in x2c-TZVPPall, and MP2 adds the step to x2c-QZVPPall with diffuse functions, without extrapolating. Whatever the cluster leaves out, such as most of a molecule's binding by dispersion, stays the hybrid's. As a test of the cut, the change from r²SCAN+rVV10 to ωB97M-V in the barrier differs by 0.01 eV between cluster and slab, or 1% of that value.", "values": [{"quantity": "barrier, from the bound molecule to the highest saddle", "eV": {"r²SCAN+rVV10": 1.15, "HSE06-D3(BJ)": 1.25, "optB88-vdW": 1.28, "rev-vdW-DF2": 1.19, "ωB97M-V": 1.32}, "agreement": "The slab's 5 methods with dispersion span 0.17 eV, or 15% of r²SCAN+rVV10's value."}, {"quantity": "energy of the highest saddle, from the reactants apart", "eV": {"r²SCAN+rVV10": 0.61, "CCSD(T) on a cluster": 0.82, "HSE06-D3(BJ)": 0.61, "optB88-vdW": 0.61, "rev-vdW-DF2": 0.67, "ωB97M-V": 0.73}, "agreement": "The slab's 5 methods with dispersion agree on the sign, and span 0.12 eV, or 20% of r²SCAN+rVV10's value."}, {"quantity": "reaction energy with all the products on the surface, from the reactants apart", "eV": {"r²SCAN+rVV10": -0.98, "CCSD(T) on a cluster": -1.0, "HSE06-D3(BJ)": -0.92, "optB88-vdW": -1.02, "rev-vdW-DF2": -0.88, "ωB97M-V": -0.99}, "agreement": "The slab's 5 methods with dispersion agree on the sign, and span 0.14 eV, or 14% of r²SCAN+rVV10's value."}, {"quantity": "reaction energy with the by-product in the gas, from the reactants apart", "eV": {"r²SCAN+rVV10": -0.93, "CCSD(T) on a cluster": -0.95, "HSE06-D3(BJ)": -0.85, "optB88-vdW": -0.95, "rev-vdW-DF2": -0.83, "ωB97M-V": -0.94}, "agreement": "The slab's 5 methods with dispersion agree on the sign, and span 0.12 eV, or 13% of r²SCAN+rVV10's value."}, {"quantity": "the same, with the product in its settled form", "eV": {"r²SCAN+rVV10": -1.14, "HSE06-D3(BJ)": -1.05, "optB88-vdW": -1.17, "rev-vdW-DF2": -1.05, "ωB97M-V": -1.12}, "agreement": "The slab's 5 methods with dispersion agree on the sign, and span 0.12 eV, or 11% of r²SCAN+rVV10's value."}, {"quantity": "desorption energy of the by-product, which includes the surface's relaxation afterwards, with no barrier searched for", "eV": {"r²SCAN+rVV10": 0.05, "CCSD(T) on a cluster": 0.06, "HSE06-D3(BJ)": 0.07, "optB88-vdW": 0.07, "rev-vdW-DF2": 0.05, "ωB97M-V": 0.06}, "agreement": "The slab's 5 methods with dispersion agree on the sign, and span 0.02 eV, about a value near zero."}], "states": [{"state": "saddle 1", "is": "a saddle", "energy_eV": 0.61, "lengths_Å": {"H97–H104": 2.02, "Si102–O98": 1.93, "H99–O96": 1.49, "O96–H97": 0.97, "Si102–H104": 1.51, "O98–H99": 1.02}, "angles_deg": {"O96–H97–H104": 117, "Si102–H104–H97": 138, "H104–Si102–O98": 81, "H99–O98–Si102": 111, "H97–O96–H99": 99, "O98–H99–O96": 173}, "imaginary_wavenumber_per_cm": 228, "bonded_neighbours_Å": {"O96": "H97 0.97, Si72 1.65", "H97": "O96 0.97", "O98": "H99 1.02, Si74 1.66, Si102 1.93", "H99": "O98 1.02", "Si102": "H105 1.47, H103 1.48, H104 1.51, O98 1.93, Cl106 2.30", "H104": "Si102 1.51"}, "bader_charges_e": {"O96": -1.43, "H97": 0.62, "O98": -1.57, "H99": 0.68, "Si102": 2.89, "H104": -0.71}, "gap_eV": {"r²SCAN+rVV10": 5.12, "HSE06-D3(BJ)": 5.91}, "dipole_e_Å": -0.63}, {"state": "the path's end", "is": "a minimum", "energy_eV": -0.98, "lengths_Å": {"H97–H104": 0.74, "Si102–O98": 1.64, "H99–O96": 0.96, "O96–H97": 3.0, "Si102–H104": 4.26, "O98–H99": 2.11}, "bonded_neighbours_Å": {"O96": "H99 0.96, Si72 1.62", "H97": "H104 0.74", "O98": "Si74 1.61, Si102 1.64", "H99": "O96 0.96", "Si102": "H103 1.47, H105 1.47, O98 1.64, Cl106 2.08", "H104": "H97 0.74"}, "bader_charges_e": {"O96": -1.45, "H97": 0.03, "O98": -1.68, "H99": 0.62, "Si102": 3.0, "H104": -0.03}, "gap_eV": {"r²SCAN+rVV10": 6.17, "HSE06-D3(BJ)": 7.06}, "dipole_e_Å": -0.56}, {"state": "the surface after the step", "is": "a minimum", "lengths_Å": {"Si102–O98": 1.64, "H99–O96": 0.96, "O98–H99": 2.1}, "bonded_neighbours_Å": {"O96": "H99 0.96, Si72 1.62", "O98": "Si74 1.61, Si102 1.64", "H99": "O96 0.96", "Si102": "H103 1.47, H105 1.47, O98 1.64, Cl106 2.08"}, "bader_charges_e": {"O96": -1.45, "O98": -1.68, "H99": 0.62, "Si102": 3.0}, "gap_eV": {"r²SCAN+rVV10": 6.16, "HSE06-D3(BJ)": 7.05}, "band_edges_from_the_vacuum_eV": {"r²SCAN+rVV10": {"highest_filled": -8.15, "lowest_empty": -1.99}, "HSE06-D3(BJ)": {"highest_filled": -8.83, "lowest_empty": -1.78}}, "dipole_e_Å": -0.56}, {"state": "the settled product", "bonded_neighbours_Å": {"O96": "H99 0.96, Si72 1.62", "O98": "Si74 1.63, Si102 1.64", "H99": "O96 0.96", "Si102": "H103 1.47, H105 1.47, O98 1.64, Cl106 2.06"}, "bader_charges_e": {"O96": -1.48, "O98": -1.67, "H99": 0.64, "Si102": 3.0}, "gap_eV": {"r²SCAN+rVV10": 6.22, "HSE06-D3(BJ)": 7.37}, "dipole_e_Å": -0.38}]}], "rates": {"about": "Rates are by transition-state theory, from each named method's energies on r²SCAN+rVV10's structures, with a value for each temperature. The spread is the range of the methods' logarithms. rev-vdW-DF2 and optB88-vdW are close kin, so their agreement shows little. Gases are ideal, with their translation, rigid rotation, symmetry number and spin. Calculated vibrations are r²SCAN+rVV10's harmonic ones, of the whole molecule and of the surface's light atoms that it engages. A small imaginary one counts as real, and any under 50 cm⁻¹ is raised to that. Estimated vibrations come from a rule of ours, which turns a gas's rigid motions into soft vibrations and is fitted to calculated ones, so their prefactors are only typical ones. On 919 calculated states, most of them outside that fit, it misses the free energy's thermal part by 12% on average (about 13-fold in a rate at 280 °C), and by far more with bulky ligands, so it's shifted to match a like calculated state where there is one. Every site is taken to cover 0.2 nm², to match the calculated one, to ignore its neighbours and to trap each molecule that strikes it while it's empty. Desorption follows from that by detailed balance. “At once” marks a constant over kT/h, about 10¹³ s⁻¹, where this theory fails and no spread is given. A reaction's rate is how fast an unreacted site is converted for good, if that were its only reaction. A product can fall back until its by-product leaves, or until a further step uses it up, which is assumed to take a second. Only the time that a site spends unreacted is counted, so a rate can exceed that step's. The rate includes the wait for a molecule, so it can't exceed the collisions, and methods that all reach that limit may still differ on the barrier. Tunnelling, other conformers and a weakly bound molecule's free gliding are left out, so the spread isn't the whole error. These are single steps on an ideal face, and not rates of growth.", "celsius": [150, 250, 350, 450], "gas_pressure_Pa": 10, "log10_collisions_with_a_site_per_second": [4.5, 4.5, 4.4, 4.4], "the_whole_molecule": {"vibrations": "calculated", "entropy_of_adsorption_J_per_mol_K_at_250_C_and_1_bar": -133, "desorption": {"log10_prefactor_per_second_at_250_C": 15.2, "arrhenius_activation_energy_eV_at_250_C": {"r²SCAN+rVV10": 0.43, "rev-vdW-DF2": 0.4, "optB88-vdW": 0.56, "HSE06-D3(BJ)": 0.53, "ωB97M-V": 0.48}, "log10_rate_constant_per_second": {"r²SCAN+rVV10": [10.0, 11.0, 11.7, 12.1], "rev-vdW-DF2": [10.3, 11.3, 11.9, 12.3], "optB88-vdW": [8.5, 9.8, 10.6, 11.2], "HSE06-D3(BJ)": [8.9, 10.1, 10.9, 11.5], "ωB97M-V": [9.4, 10.5, 11.3, 11.8], "spread": [1.8, 1.5, 1.3, 1.1]}}, "log10_share_of_sites_taken_if_it_did_not_react": {"r²SCAN+rVV10": [-5.5, -6.6, -7.2, -7.7], "rev-vdW-DF2": [-5.8, -6.8, -7.5, -7.9], "optB88-vdW": [-4.0, -5.3, -6.2, -6.8], "HSE06-D3(BJ)": [-4.4, -5.7, -6.5, -7.1], "ωB97M-V": [-4.9, -6.1, -6.9, -7.4], "spread": [1.8, 1.5, 1.3, 1.1]}}, "reactions": [{"equation": "O–H* + SiH₃Cl → O–SiH₃* + HCl", "vibrations": "calculated", "over_its_transition_state_from_the_bound_molecule": {"log10_prefactor_per_second_at_250_C": 11.3, "arrhenius_activation_energy_eV_at_250_C": {"r²SCAN+rVV10": 0.96, "rev-vdW-DF2": 1.01, "optB88-vdW": 1.09, "HSE06-D3(BJ)": 1.09, "ωB97M-V": 1.05}, "log10_rate_constant_per_second": {"r²SCAN+rVV10": [-0.1, 2.1, 3.6, 4.6], "rev-vdW-DF2": [-0.7, 1.6, 3.1, 4.3], "optB88-vdW": [-1.6, 0.9, 2.5, 3.7], "HSE06-D3(BJ)": [-1.7, 0.8, 2.5, 3.7], "ωB97M-V": [-1.1, 1.2, 2.9, 4.0], "spread": [1.6, 1.3, 1.1, 0.9]}}, "log10_reverse_rate_constant_per_second": {"r²SCAN+rVV10": [-0.3, 2.0, 3.6, 4.7], "rev-vdW-DF2": [-0.2, 2.1, 3.6, 4.8], "optB88-vdW": [-0.7, 1.7, 3.3, 4.5], "HSE06-D3(BJ)": [-0.6, 1.8, 3.4, 4.5], "ωB97M-V": [-0.3, 2.0, 3.6, 4.7], "spread": [0.5, 0.4, 0.3, 0.3]}, "desorption_of_its_by_product": {"log10_prefactor_per_second_at_250_C": 15.2, "arrhenius_activation_energy_eV_at_250_C": {"r²SCAN+rVV10": 0.36, "rev-vdW-DF2": 0.31, "optB88-vdW": 0.36, "HSE06-D3(BJ)": 0.34, "ωB97M-V": 0.28}, "log10_rate_constant_per_second": {"r²SCAN+rVV10": [10.9, 11.7, 12.3, 12.6], "rev-vdW-DF2": [11.4, 12.2, 12.6, 13.0], "optB88-vdW": [10.9, 11.7, 12.3, 12.7], "HSE06-D3(BJ)": [11.1, 11.9, 12.4, 12.7], "ωB97M-V": [11.8, 12.5, 12.9, "at once"], "spread": [0.9, 0.8, 0.6, null]}}, "log10_chance_that_a_colliding_molecule_reacts_before_it_leaves": {"r²SCAN+rVV10": [-10.1, -8.9, -8.1, -7.5], "rev-vdW-DF2": [-11.1, -9.7, -8.8, -8.0], "optB88-vdW": [-10.1, -8.9, -8.1, -7.5], "HSE06-D3(BJ)": [-10.6, -9.3, -8.4, -7.8], "ωB97M-V": [-10.6, -9.3, -8.4, -7.8], "spread": [1.0, 0.8, 0.7, 0.5]}, "log10_rate_per_site_per_second_if_it_were_the_only_reaction": {"r²SCAN+rVV10": [-5.6, -4.5, -3.7, -3.1], "rev-vdW-DF2": [-6.6, -5.3, -4.4, -3.7], "optB88-vdW": [-5.6, -4.5, -3.7, -3.1], "HSE06-D3(BJ)": [-6.1, -4.9, -4.0, -3.4], "ωB97M-V": [-6.1, -4.9, -4.0, -3.4], "spread": [1.0, 0.8, 0.7, 0.6]}}, {"equation": "O–H* + SiH₃Cl → O–SiH₂Cl* + H₂", "vibrations": "calculated and estimated", "over_its_transition_state_from_the_bound_molecule": {"log10_prefactor_per_second_at_250_C": 11.6, "log10_rate_constant_per_second": {"r²SCAN+rVV10": [-1.9, 0.7, 2.4, 3.7], "rev-vdW-DF2": [-2.3, 0.4, 2.2, 3.5], "optB88-vdW": [-3.4, -0.6, 1.4, 2.8], "HSE06-D3(BJ)": [-3.1, -0.3, 1.6, 3.0], "ωB97M-V": [-3.9, -0.9, 1.1, 2.5], "spread": [2.0, 1.6, 1.3, 1.2]}}, "log10_rate_per_site_per_second_if_it_were_the_only_reaction": {"r²SCAN+rVV10": [-7.4, -5.9, -4.8, -4.0], "rev-vdW-DF2": [-8.1, -6.5, -5.3, -4.5], "optB88-vdW": [-7.4, -5.9, -4.8, -4.1], "HSE06-D3(BJ)": [-7.5, -5.9, -4.9, -4.1], "ωB97M-V": [-8.8, -7.0, -5.8, -4.9], "spread": [1.4, 1.1, 1.0, 0.9]}}]}, "run_times": ["placing of the adsorbate's starts, by geometry alone: 2 s on 4 vCPUs (Intel Xeon).", "relaxations with a learned potential, and not DFT, 2 runs (106 atoms): 1 to 29 s each on one shared H100.", "anneals by molecular dynamics, and relaxations with a learned potential, and not DFT, 3 runs (104 to 106 atoms): 30 to 63 s each on one shared H100.", "search for poses with the learned potential PET-MAD-S 1.6.0 and D3 (106 atoms): 1,718 s on 16 vCPUs (AMD EPYC).", "r²SCAN+rVV10 relaxation, with the learned potential PET-MAD choosing the steps, 14 runs (101 to 106 atoms): 38 to 132 s each on 16 vCPUs (AMD EPYC, Intel Xeon).", "r²SCAN+rVV10 single point, with a search for lower electronic states, 16 runs (101 to 106 atoms): 38 to 190 s each on 16 vCPUs (AMD EPYC, Intel Xeon).", "r²SCAN+rVV10 relaxation of a molecule in the DFT code, with the learned potential PET-MAD choosing the steps, 3 runs (2 to 5 atoms): 15 to 52 s each on 8 vCPUs (AMD EPYC, Intel Xeon).", "r²SCAN+rVV10 single point of a molecule in the DFT code, with a search for lower electronic states, 3 runs (2 to 5 atoms): 41 to 48 s each on 8 vCPUs (Intel Xeon).", "search for the step's paths with the learned potential PET-MAD and D3(BJ), 2 runs (106 atoms): 4,661 to 5,219 s each on 16 vCPUs (AMD EPYC).", "first guesses at the step's saddles with the learned potential PET-MAD and D3(BJ), 2 runs (106 atoms): 340 to 529 s each on 16 vCPUs (AMD EPYC, Intel Xeon).", "searches for saddles and their ends with a learned potential, and not DFT, 6 runs (106 atoms): 46 to 329 s each on one shared H100.", "turning groups about their bonds, with no energies, 2 runs: 3 s each on 4 vCPUs (AMD EPYC).", "checks of the proposed structures with the learned potential PET-MAD and D3(BJ), 2 runs (106 atoms): 184 to 229 s each on 8 vCPUs (AMD EPYC).", "r²SCAN+rVV10 search for saddles and their ends in the DFT code, with the learned potential PET-MAD choosing the steps, 2 runs (106 atoms): 1,191 to 1,469 s each on 32 vCPUs (Intel Xeon).", "rev-vdW-DF2 single point of a molecule in the DFT code, with a search for lower electronic states, 3 runs (2 to 5 atoms): 12 to 38 s each on 8 vCPUs (AMD EPYC, Intel Xeon).", "optB88-vdW single point of a molecule in the DFT code, with a search for lower electronic states, 3 runs (2 to 5 atoms): 12 to 18 s each on 8 vCPUs (AMD EPYC, Intel Xeon).", "HSE06-D3(BJ) single point of a molecule in the DFT code, with a search for lower electronic states, 3 runs (2 to 5 atoms): 9 to 18 s each on 8 vCPUs (AMD EPYC, Intel Xeon).", "ωB97M-V single point of a molecule in the DFT code, with a search for lower electronic states, 3 runs (2 to 5 atoms): 44 to 72 s each on 8 vCPUs (Intel Xeon).", "rev-vdW-DF2 single point, with a search for lower electronic states, 4 runs (101 to 106 atoms): 26 to 139 s each on 16 vCPUs (AMD EPYC, Intel Xeon).", "optB88-vdW single point, with a search for lower electronic states, 4 runs (101 to 106 atoms): 44 to 109 s each on 16 vCPUs (AMD EPYC, Intel Xeon).", "HSE06-D3(BJ) single point, with a search for lower electronic states, 3 runs (101 to 106 atoms): 135 to 154 s each on 16 vCPUs (AMD EPYC).", "ωB97M-V single point, with a search for lower electronic states, 3 runs (101 to 106 atoms): 409 to 591 s each on 16 vCPUs (AMD EPYC, Intel Xeon).", "rev-vdW-DF2 single points on 4 structures in the DFT code, with a search for lower electronic states (106 atoms): 114 s on 16 vCPUs (AMD EPYC).", "optB88-vdW single points on 4 structures in the DFT code, with a search for lower electronic states (106 atoms): 143 s on 16 vCPUs (AMD EPYC).", "HSE06-D3(BJ) single points on 4 structures in the DFT code, with a search for lower electronic states (106 atoms): 641 s on 16 vCPUs (AMD EPYC).", "ωB97M-V single points on 4 structures in the DFT code, with a search for lower electronic states (106 atoms): 1,781 s on 16 vCPUs (AMD EPYC).", "HSE06-D3(BJ) single point, with a search for lower electronic states (101 atoms): 13 s on one H200.", "ωB97M-V single point, with a search for lower electronic states (101 atoms): 24 s on one H200.", "rev-vdW-DF2 single points on 5 structures in the DFT code, with a search for lower electronic states (106 atoms): 168 s on 16 vCPUs (AMD EPYC).", "optB88-vdW single points on 5 structures in the DFT code, with a search for lower electronic states (106 atoms): 174 s on 16 vCPUs (AMD EPYC).", "HSE06-D3(BJ) single points on 5 structures in the DFT code, with a search for lower electronic states (106 atoms): 675 s on 16 vCPUs (AMD EPYC).", "ωB97M-V single points on 5 structures in the DFT code, with a search for lower electronic states (106 atoms): 5,861 s on 16 vCPUs (Intel Xeon).", "r²SCAN+rVV10 force constants by finite differences in the DFT code, 8 runs (101 to 106 atoms): 181 to 1,010 s each on 16 vCPUs (AMD EPYC, Intel Xeon).", "r²SCAN+rVV10 force constants by finite differences in the DFT code, 2 runs (2 to 5 atoms): 25 to 80 s each on 8 vCPUs (AMD EPYC).", "single points of a molecule or a capped cluster in HSE06-D3(BJ), ωB97M-V, r²SCAN+rVV10, in a triple-zeta basis, in the DFT code, 14 runs (2 to 17 atoms): 3 to 26 s each on 8 vCPUs (AMD EPYC, Intel Xeon).", "CCSD(T) of a molecule or a capped cluster in a triple-zeta basis, with MP2 in a quadruple-zeta one, in the DFT code, 9 runs (2 to 12 atoms): 4 to 76 s each on 8 vCPUs (AMD EPYC, Intel Xeon).", "CCSD(T) of a molecule or a capped cluster in a triple-zeta basis, with MP2 in a quadruple-zeta one, in the DFT code, 5 runs (15 to 17 atoms): 38 to 131 s each on 16 vCPUs (AMD EPYC, Intel Xeon)."]}